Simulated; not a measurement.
{"material": "Pm-3n V₃Sb(100) on Ibam V₆Si₅(010)", "family": "joints between two conductors", "design": {"substrate": "V6Si5", "film": "V3Sb", "fit": 1}, "method": "One abrupt interface between two stoichiometric slabs in vacuum, at 0 K, with the film strained to the substrate. Each crystal was relaxed beforehand in r²SCAN+rVV10 in VASP. The learned potential PET-MAD ranked its faces and endings, and with D3 chose the arrangement, and but for a ferromagnet set the film's thinning and inner displacements and each slab's far face, which DFT holds as they are. r²SCAN+rVV10 in our DFT code (PAW, 480 eV, dipole correction) relaxed up to 6 Å on each side of the interface, and the same atoms of each slab alone, for up to three pairs of endings. The values are those of the pair with the highest work of separation less what its two cuts cost in the potential.", "check_against_measurements": {"summary": "The works were compared with published values for 30 pairs. The 6 pairs of solid elements, whose values rest on estimated surface energies, were 0.27 J/m² off (root mean square), but the 24 of a metal on a carbide, nitride or boride, mostly measured as liquid drops and then raised by 28% (the median by which the solid metals' calculated surface energies exceed their liquids' measured surface tensions), were 1.3 J/m² too high on average, and their differences hardly beat predicting none (1.15 against 1.26 J/m²). The work functions of 41 faces, nearly all of elements, were 0.31 eV off, and 0.11 eV too low on average. Works between other compounds, and the distance, are unchecked. About a fifth of the library was added after this comparison: most of its magnets, ordered alloys and semimetals, every crystal of over 24 atoms, and those with Pr, Nd or a noble gas.", "properties": {"work of separation": {"bar": "missed, with an error in a change of 1.18 J/m², against a bar of 0.45 and 1.44 for predicting no change", "least_change_taken_as_resolved": "1.45 J/m²"}, "contact potential": {"bar": "missed, with an error in a change of 0.41 eV, against a bar of 0.30 and 0.82 for predicting no change", "least_change_taken_as_resolved": "0.45 eV"}}}, "warnings": ["Nothing tests whether the two crystals would react, or whether this interface could be grown. Other faces, endings or oxygen contents can give very different values."], "caution": "Some of these results are doubtful; see the notes after them.", "substrate": {"formula": "V6Si5", "space_group": "Ibam", "lattice_lengths_A": [7.438, 15.801, 4.793], "face": "(010)", "cells_in_the_ending": 1, "outer_planes_before_relaxing": "V₂Si₂, V₂ at 1.3 Å, V₂ at 2.0 Å, Si₂ at 2.4 Å", "bare_work_function_eV": 4.2}, "film": {"formula": "V3Sb", "space_group": "Pm-3n", "lattice_lengths_A": [4.899, 4.899, 4.899], "face": "(100)", "cells_in_the_ending": 1, "outer_planes_before_relaxing": "V, V₂Sb at 1.2 Å, V at 2.4 Å", "bare_work_function_eV": 3.53}, "fit": "3 cells of V₃Sb(100) on 2 of V₆Si₅(010), with [010] along [001], in 71.3 Å² and 148 atoms; the film is strained by +1.2% and −2.2% in the plane and +0.4% along its normal", "values": {"work_of_separation_J_per_m2": 4.6, "shortest_distance_across_A": 2.2, "contact_potential_eV": -0.67}, "standard_errors": {"work_of_separation_J_per_m2": 0.18, "contact_potential_eV": 0.3, "shortest_distance_across_A": 0.06}, "definitions": {"work_of_separation_J_per_m2": "The energy to part the interface into two relaxed slabs, with the film still strained.", "shortest_distance_across_A": "The shortest distance between an atom of the substrate and one of the film.", "contact_potential_eV": "The film's work function less the substrate's, on the bare faces that join.", "standard_errors": "Rough allowances for tied endings, a field in a slab or charge in r²SCAN's bands. They aren't statistical, and leave out the method's own error."}, "search": ["the learned potential PET-MAD, with D3's dispersion, relaxed 48 placings of 6 pairs of endings, and has a work of separation of 4.86 J/m² for this one", "V₆Si₅ ends, before relaxing and in one cell of its face, in V₂Si₂, V₂ at 1.3 Å, V₂ at 2.0 Å, Si₂ at 2.4 Å", "V₃Sb ends, before relaxing and in one cell of its face, in V, V₂Sb at 1.2 Å, V at 2.4 Å"], "other_endings": ["in the same DFT with V₆Si₅ ending in Si, V₂Si₂ at 1.0 Å, V₂ at 2.3 Å, V₂ at 3.0 Å, which ranks 0.34 J/m² behind: contact potential −1.28 eV and work of separation 4.24 J/m²", "in the same DFT with V₆Si₅ ending in Si₂, V₂Si₂ at 1.0 Å, V₂ at 2.3 Å, V₂ at 3.0 Å, which ranks 0.99 J/m² behind: contact potential −1.31 eV and work of separation 3.63 J/m²", "another pair of endings ties with the first, in this ranking or in the potential's alone, so its values could have come first"], "bonding": "shortest distance across 2.20 Å (V–V, the film's atom first); contacts within 1.17 times their covalent radii and 0.7 Å of both atoms' shortest: V–V 22.4 per nm² at 2.20–2.96 Å, V–Si 21.0 per nm² at 2.32–2.87 Å, Sb–V 4.2 per nm² at 2.72–3.26 Å, Sb–Si 2.8 per nm² at 2.72–2.73 Å", "structure": {"cell_A": [[4.793, 0.0, 0.0], [0.0, 14.876, 0.0], [0.0, 0.0, 40.32]], "symbols": "Si Si Si Si V V V V V V Si Si Si Si V V V V V V Si Si Si Si Si Si V V V V V V Si Si Si Si V V V V V V Si Si Si Si Si Si V V V V V V Si Si Si Si V V V V V V Si Si Si Si Si Si V V V V V V Si Si Si Si V V V V V V Si Si V V Sb V V V Sb V V V Sb V V V Sb V V V Sb V V V Sb V V V Sb V V V Sb V V V Sb V V V Sb V V V Sb V V V Sb V V V Sb V V V Sb V V V Sb V", "substrate_atoms": 88, "positions_from_the_learned_potential_A": [[1.2, 7.43, 6.78], [3.59, 7.44, 6.78], [0.01, 2.9, 7.29], [2.38, 4.53, 7.29], [4.79, 5.48, 7.48], [2.4, 1.95, 7.48], [2.4, 6.52, 8.85], [0.0, 0.92, 8.85], [1.2, 3.72, 9.36], [3.6, 3.72, 9.35], [2.4, 1.53, 9.85], [4.79, 5.91, 9.85], [0.0, 2.24, 10.98], [2.4, 5.19, 10.98], [1.2, 0.0, 11.37], [3.6, 0.0, 11.37], [0.0, 4.57, 12.09], [2.4, 2.87, 12.09], [2.4, 5.6, 13.32], [4.79, 1.84, 13.32], [2.4, 0.67, 13.35], [0.0, 6.77, 13.35], [3.59, 3.72, 14.35], [1.2, 3.72, 14.35], [2.4, 6.77, 15.36], [0.0, 0.67, 15.36], [2.4, 1.84, 15.39], [0.0, 5.6, 15.39], [0.0, 2.86, 16.55], [2.41, 4.55, 16.53], [3.61, 7.46, 17.37], [1.21, 7.44, 17.35], [4.79, 5.14, 17.64], [2.4, 2.25, 17.69], [2.42, 5.79, 18.81], [4.79, 1.58, 18.81], [3.63, 3.72, 19.31], [1.19, 3.72, 19.27], [2.38, 0.95, 19.81], [0.03, 6.39, 19.65], [4.73, 2.06, 21.16], [2.48, 5.62, 21.33], [0.08, 4.56, 21.37], [2.33, 3.07, 21.34], [1.2, 14.87, 6.78], [3.59, 14.87, 6.78], [0.01, 10.34, 7.29], [2.38, 11.97, 7.29], [4.79, 12.92, 7.48], [2.4, 9.39, 7.48], [2.4, 13.96, 8.85], [0.0, 8.35, 8.85], [1.2, 11.16, 9.36], [3.6, 11.16, 9.35], [2.4, 8.97, 9.85], [4.79, 13.35, 9.85], [0.0, 9.68, 10.98], [2.4, 12.63, 10.98], [1.2, 7.44, 11.37], [3.6, 7.44, 11.37], [0.0, 12.01, 12.09], [2.4, 10.31, 12.09], [2.4, 13.04, 13.32], [4.79, 9.28, 13.32], [2.4, 8.1, 13.35], [0.0, 14.21, 13.35], [3.59, 11.16, 14.35], [1.2, 11.16, 14.35], [2.4, 14.21, 15.36], [0.0, 8.1, 15.36], [2.4, 9.28, 15.39], [0.0, 13.04, 15.39], [4.78, 10.31, 16.61], [2.39, 12.01, 16.61], [3.59, 0.01, 17.33], [1.19, 0.01, 17.33], [4.78, 12.64, 17.8], [2.37, 9.72, 17.8], [2.37, 13.36, 18.85], [0.06, 8.94, 19.01], [3.55, 11.19, 19.54], [1.15, 11.22, 19.6], [2.55, 8.03, 19.71], [4.77, 14.21, 19.86], [4.52, 9.74, 21.39], [2.26, 13.42, 21.24], [4.65, 12.4, 21.52], [2.12, 9.33, 21.53], [3.39, 8.56, 33.26], [1.0, 8.56, 33.26], [4.59, 6.08, 33.54], [2.19, 6.08, 32.2], [4.58, 7.3, 30.96], [4.59, 4.87, 30.96], [2.19, 8.56, 30.91], [2.21, 6.08, 29.77], [3.4, 8.57, 28.51], [1.0, 8.57, 28.51], [4.6, 6.09, 28.51], [2.19, 6.06, 27.22], [4.58, 7.31, 26.07], [4.61, 4.84, 26.06], [2.19, 8.55, 26.08], [2.07, 6.09, 24.75], [3.33, 8.57, 23.58], [0.94, 8.6, 23.69], [4.42, 6.05, 23.66], [0.64, 7.37, 21.62], [3.39, 3.6, 33.26], [1.0, 3.6, 33.26], [4.59, 1.12, 33.54], [2.19, 1.12, 32.2], [4.58, 2.34, 30.96], [4.59, 14.78, 30.96], [2.19, 3.6, 30.91], [2.21, 1.12, 29.77], [3.4, 3.61, 28.51], [1.0, 3.61, 28.51], [4.6, 1.13, 28.51], [2.21, 1.15, 27.26], [4.62, 2.35, 26.05], [4.61, 14.77, 26.09], [2.22, 3.61, 26.01], [2.25, 1.1, 24.85], [3.45, 3.51, 23.51], [1.08, 3.55, 23.51], [4.66, 1.06, 23.63], [2.27, 0.85, 22.31], [3.39, 13.52, 33.26], [1.0, 13.52, 33.26], [4.59, 11.04, 33.54], [2.19, 11.04, 32.2], [4.58, 12.26, 30.96], [4.59, 9.82, 30.96], [2.19, 13.52, 30.91], [2.21, 11.04, 29.77], [3.4, 13.52, 28.51], [1.0, 13.52, 28.51], [4.6, 11.04, 28.51], [2.2, 11.04, 27.29], [4.6, 12.3, 26.14], [4.58, 9.78, 26.14], [2.21, 13.54, 26.11], [2.19, 11.07, 24.95], [3.38, 13.51, 23.66], [1.08, 13.5, 23.64], [4.58, 11.01, 23.8], [2.21, 11.42, 22.44]], "relaxed_positions_A": [[1.2, 7.43, 6.78], [3.59, 7.44, 6.78], [0.01, 2.9, 7.29], [2.38, 4.53, 7.29], [4.79, 5.48, 7.48], [2.4, 1.95, 7.48], [2.4, 6.52, 8.85], [0.0, 0.92, 8.85], [1.2, 3.72, 9.36], [3.6, 3.72, 9.35], [2.4, 1.53, 9.85], [4.79, 5.91, 9.85], [0.0, 2.24, 10.98], [2.4, 5.19, 10.98], [1.2, 0.0, 11.37], [3.6, 0.0, 11.37], [0.0, 4.57, 12.09], [2.4, 2.87, 12.09], [2.4, 5.6, 13.32], [4.79, 1.84, 13.32], [2.4, 0.67, 13.35], [0.0, 6.77, 13.35], [3.59, 3.72, 14.35], [1.2, 3.72, 14.35], [2.4, 6.77, 15.36], [0.0, 0.67, 15.36], [2.4, 1.84, 15.39], [0.0, 5.6, 15.39], [0.01, 2.84, 16.59], [2.4, 4.59, 16.6], [3.59, 7.42, 17.35], [1.2, 7.43, 17.35], [4.8, 5.12, 17.67], [2.4, 2.26, 17.72], [2.38, 5.88, 18.95], [4.8, 1.53, 18.86], [3.61, 3.72, 19.34], [1.19, 3.71, 19.34], [2.4, 0.92, 19.86], [-0.03, 6.42, 19.69], [4.79, 1.95, 21.23], [2.45, 5.61, 21.58], [0.03, 4.47, 21.45], [2.39, 2.97, 21.41], [1.2, 14.87, 6.78], [3.59, 14.87, 6.78], [0.01, 10.34, 7.29], [2.38, 11.97, 7.29], [4.79, 12.92, 7.48], [2.4, 9.39, 7.48], [2.4, 13.96, 8.85], [0.0, 8.35, 8.85], [1.2, 11.16, 9.36], [3.6, 11.16, 9.35], [2.4, 8.97, 9.85], [4.79, 13.35, 9.85], [0.0, 9.68, 10.98], [2.4, 12.63, 10.98], [1.2, 7.44, 11.37], [3.6, 7.44, 11.37], [0.0, 12.01, 12.09], [2.4, 10.31, 12.09], [2.4, 13.04, 13.32], [4.79, 9.28, 13.32], [2.4, 8.1, 13.35], [0.0, 14.21, 13.35], [3.59, 11.16, 14.35], [1.2, 11.16, 14.35], [2.4, 14.21, 15.36], [0.0, 8.1, 15.36], [2.4, 9.28, 15.39], [0.0, 13.04, 15.39], [4.8, 10.33, 16.6], [2.4, 12.03, 16.63], [3.6, -0.01, 17.35], [1.2, -0.01, 17.35], [4.79, 12.63, 17.81], [2.4, 9.74, 17.72], [2.4, 13.37, 18.92], [-0.01, 8.97, 18.89], [3.58, 11.16, 19.46], [1.22, 11.16, 19.46], [2.38, 8.31, 19.69], [4.79, 14.1, 19.98], [4.82, 9.42, 21.29], [2.41, 13.09, 21.32], [4.8, 12.09, 21.5], [2.57, 8.15, 21.93], [3.6, 8.16, 33.4], [1.2, 8.16, 33.4], [4.79, 5.68, 33.68], [2.4, 5.68, 32.34], [4.79, 6.9, 31.1], [4.79, 4.46, 31.1], [2.4, 8.16, 31.05], [2.41, 5.68, 29.91], [3.61, 8.16, 28.65], [1.21, 8.16, 28.65], [4.8, 5.68, 28.65], [2.41, 5.64, 27.36], [4.8, 6.9, 26.27], [4.81, 4.43, 26.25], [2.4, 8.18, 26.29], [2.35, 5.71, 25.0], [3.67, 8.15, 23.98], [1.22, 8.12, 23.92], [4.73, 5.64, 23.91], [0.24, 7.13, 21.76], [3.6, 3.2, 33.4], [1.2, 3.2, 33.4], [4.79, 0.72, 33.68], [2.4, 0.72, 32.34], [4.79, 1.94, 31.1], [4.79, 14.38, 31.1], [2.4, 3.2, 31.05], [2.41, 0.72, 29.91], [3.61, 3.2, 28.65], [1.21, 3.2, 28.65], [4.8, 0.72, 28.65], [2.41, 0.72, 27.35], [4.8, 1.9, 26.12], [4.81, 14.4, 26.16], [2.41, 3.18, 26.13], [2.41, 0.69, 24.89], [3.6, 3.18, 23.6], [1.19, 3.2, 23.6], [4.81, 0.66, 23.62], [2.41, 0.62, 22.27], [3.6, 13.12, 33.4], [1.2, 13.11, 33.4], [4.79, 10.64, 33.68], [2.4, 10.64, 32.34], [4.79, 11.85, 31.1], [4.79, 9.42, 31.1], [2.4, 13.12, 31.05], [2.41, 10.64, 29.91], [3.61, 13.12, 28.65], [1.21, 13.12, 28.65], [4.8, 10.64, 28.65], [2.41, 10.68, 27.38], [4.8, 11.85, 26.19], [4.8, 9.45, 26.23], [2.41, 13.12, 26.17], [2.44, 10.66, 24.95], [3.55, 13.07, 23.63], [1.28, 13.07, 23.63], [4.84, 10.58, 23.77], [2.42, 10.65, 22.11]], "largest_force_eV_per_A": 0.074}, "notes_on_the_results": {"known_limit": "The crystals have begun to react or mix, which the values include, where atoms have lost at least half of their shortest bonds to their own crystal and are bonded to the other: 1 Si of V₆Si₅ (from V to V). Where a line on other endings gives only their values, their warnings weren't printed. Such an ending may have a field, charge in its bands, next to no gap or rearranged atoms, as about half of those in a test of junctions did.", "warnings": ["The interface has rearranged, moving an atom of Si in V₆Si₅ by 2.4 Å and an atom of V in V₃Sb by 2.7 Å. The work includes that, and another search could end elsewhere."]}, "run_times": ["structure search with the learned potential PET-MAD and D3 (148 atoms): 360 s on 16 vCPUs (AMD EPYC).", "r²SCAN+rVV10 relaxation of a slab in our DFT code, 7 runs (60 to 148 atoms): 106 to 1,365 s each on 16 vCPUs (AMD EPYC, Intel Xeon).", "r²SCAN+rVV10 single point of a slab in our DFT code, 7 runs (60 to 148 atoms): 67 to 318 s each on 16 vCPUs (AMD EPYC)."]}